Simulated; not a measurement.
{"formula": "Nb2Fe2BiSb", "space_group": "Pm", "property": "Mössbauer parameters", "of": {"nucleus": "121Sb"}, "method": {"name": "r²SCAN", "program": "dft", "known_error": "In our tests its isomer shifts missed 16 measured ones by 0.5 mm/s on average, and its quadrupole couplings missed 83 measured ones of various elements, three of them Sb's, by 10% in the median."}, "notes": ["The parameters are for atoms at rest. Velocities are for the γ ray of 37.13 keV. The coupling is eQVzz, for the ground level's tabulated quadrupole moment Q of −543 mb (Stone, IAEA, INDC(NDS)-0833, 2021). A site's number counts its element's sites in the structure's order.", "The isomer shift is against InSb, from the density at the nucleus by a straight line that is fitted to the measured shifts of 16 sites. In our tests that line put InSb itself at +0.47 mm/s, and not at zero. How well it ranks similar crystals hasn't been tested.", "Spin–orbit coupling is left out, which can move the gradients at and beside Bi and Sb. In our tests it moved some heavy elements' by next to nothing, and Bi's in Bi₂Se₃ by over half.", "The remaining notes are on the crystal's structure and ground state.", "r²SCAN puts the magnetic metals Cr, Fe and Co too low in energy beside many of their compounds, so one that has been made can seem unstable, most of all where that element is among its competing phases."], "caution": "The crystal's structure or ground state is in some doubt; see the notes after the results.", "values": {"sites": {"Sb1": {"isomer_shift_mm_per_s": 3.24, "quadrupole_coupling_mm_per_s": 0.3, "Vzz_1e21_V_per_m2": -0.68, "asymmetry": 0.3, "Vzz_axis": "at 17° to its shortest bond (to Fe)"}, "Sb2": {"isomer_shift_mm_per_s": 3.22, "quadrupole_coupling_mm_per_s": 0.59, "Vzz_1e21_V_per_m2": -1.33, "asymmetry": 0.21, "Vzz_axis": "at 14° to its shortest bond (to Fe)"}, "Sb3": {"isomer_shift_mm_per_s": 3.19, "quadrupole_coupling_mm_per_s": -0.66, "Vzz_1e21_V_per_m2": 1.51, "asymmetry": 0.34, "Vzz_axis": "along b"}, "Sb4": {"isomer_shift_mm_per_s": 3.21, "quadrupole_coupling_mm_per_s": -0.81, "Vzz_1e21_V_per_m2": 1.84, "asymmetry": 0.24, "Vzz_axis": "at 85° to its shortest bond (to Fe)"}}, "mean_isomer_shift_mm_per_s": 3.21}, "structure": {"cell": {"a": 10.367, "b": 4.228, "c": 10.384, "beta": 109.52}, "sites": [["Nb", "1a", 0, 0, 0], ["Nb", "1a", 0.2452, 0, 0.7509], ["Nb", "1a", 0.4967, 0, 0.5037], ["Nb", "1a", 0.7462, 0, 0.2579], ["Nb", "1b", 0.1218, 0.5, 0.384], ["Nb", "1b", 0.3713, 0.5, 0.1277], ["Nb", "1b", 0.6201, 0.5, 0.876], ["Nb", "1b", 0.8742, 0.5, 0.6261], ["Fe", "1a", 0.0009, 0, 0.7515], ["Fe", "1a", 0.2442, 0, 0.5066], ["Fe", "1a", 0.5013, 0, 0.2576], ["Fe", "1a", 0.7464, 0, 0.0021], ["Fe", "1b", 0.124, 0.5, 0.1226], ["Fe", "1b", 0.3686, 0.5, 0.8741], ["Fe", "1b", 0.6169, 0.5, 0.624], ["Fe", "1b", 0.8726, 0.5, 0.3848], ["Bi", "1a", 0.2465, 0, 0.2547], ["Bi", "1a", 0.4966, 0, 0.0032], ["Bi", "1a", 0.7477, 0, 0.752], ["Bi", "1b", 0.8732, 0.5, 0.1294], ["Sb", "1a", 0.9965, 0, 0.5037], ["Sb", "1b", 0.1227, 0.5, 0.876], ["Sb", "1b", 0.3714, 0.5, 0.6283], ["Sb", "1b", 0.6211, 0.5, 0.3794]], "relaxed_in": "r²SCAN", "starting_structure": "a calculated one from the Open Quantum Materials Database"}, "ground_state": {"method": "r²SCAN", "program": "dft", "energy_above_hull_meV_per_atom": 141, "magnetic_order": "none"}, "notes_on_the_results": {"notes": ["By Löwdin's projections, Sb2's valence shell holds 1.44 s and 3.61 p electrons, of which the p orbital along the axis of Vzz holds 1.21 electrons, and the two across it 1.20 each on average; Sb3's valence shell holds 1.44 s and 3.62 p electrons, of which the p orbital along the axis of Vzz holds 1.20 electrons, and the two across it 1.21 each on average; Sb4's valence shell holds 1.44 s and 3.62 p electrons, of which the p orbital along the axis of Vzz holds 1.20 electrons, and the two across it 1.21 each on average. These counts move charge from anions to cations, so they compare only between sites with like neighbours, and to about 0.03 electron. In our tests an imbalance of under 0.2 electron followed the gradient poorly. In a few test crystals an s electron was worth about −19 mm/s of shift, and a p electron +1.", "The remaining notes are on the crystal's structure and ground state.", "Without spin–orbit coupling, a narrow gap in r²SCAN of a compound of Sb, Te, Hg or Tl can be too wide as well as too narrow."]}, "run_times": {"this_property": ["r²SCAN single point with electric field gradients (24 atoms, 100 k-points): 36 s on 16 vCPUs (AMD EPYC).", "r²SCAN single point (24 atoms, 100 k-points): 41 s on 16 vCPUs (AMD EPYC).", "Together these used 21 vCPU-minutes."]}}